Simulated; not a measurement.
{"formula": "HfSe2", "space_group": "P-3m1", "property": "point defect", "of": {"defect": "interstitial Hf"}, "method": {"name": "r²SCAN+rVV10 supercell at one k-point, searched from several starting structures in PBEsol, corrected for its size, and set against HSE06's band edges, with the energies of the states that are stable or nearly so from a larger supercell of 108 atoms", "program": "VASP 6.6.1, with our DFT code for the band edges and the permittivity, and pydefect 0.10.1 for the correction", "known_error": "This sort of defect wasn't checked systematically, but donors' levels deeper than 0.1 eV were 0.4 eV from measured ones on average, and anion vacancies' 0.6 eV; formation energies were 0.5 eV off for Schottky and Frenkel pairs, nearly all in halides, and a like calculation of neutral oxygen vacancies was 0.8 eV off; those tests had no larger supercell."}, "notes": ["Charges from +4 to +2 were calculated, in a supercell of 54 atoms whose images lie 11.3 Å apart. There, at one mean-value k-point, away from Γ, VASP relaxed nine defect structures with PBEsol, and then, with r²SCAN+rVV10, the best at each charge that the defect held. A relaxation stops, often at its first step in the second functional, once it is predicted to gain under 4 meV more in the first or 8 meV in the second, and that gain is counted. One that runs out of steps may have up to 50 meV left. The size correction (after Kumagai and Oba) uses a static permittivity of 6 to 44 by axis.", "Each charge's spin was chosen in PBEsol, at a k-point that splits degenerate levels, so a higher one may be the true one. Only the nearest neighbours are listed, so longer bonds may be left out.", "The remaining notes are on the crystal's structure and ground state.", "With spin–orbit coupling a gap in r²SCAN+rVV10 is usually too narrow, so it needn't be nearer the real one than the gap without."], "caution": "Some of these results are doubtful; see the notes after them.", "values": {"host_band_gap_eV": 1.16, "stable_charges": null, "transition_levels": [{"charges": "+4/+3", "above_valence_band_eV": 0.68, "below_conduction_band_eV": 0.47}, {"charges": "+3/+2", "above_valence_band_eV": null, "below_conduction_band_eV": null}, {"charges": "+2/+1", "above_valence_band_eV": null, "below_conduction_band_eV": null}, {"charges": "+1/0", "above_valence_band_eV": null, "below_conduction_band_eV": null}], "formation_energy_with_fermi_level_at_valence_band_top_eV": {"+4": -2.88, "+3": -2.19, "+2": null, "+1": null, "0": null}, "formation_energy_with_fermi_level_in_mid_gap_eV": -0.56, "growth_for_these_energies": {"favours_the_defect": "most", "chemical_potentials_from_elements_at_0_K_eV": {"Hf": -0.86}, "in_equilibrium_with": ["solid HfSe (structure by analogy)"]}, "opposite_growth": {"chemical_potentials_from_elements_at_0_K_eV": {"Hf": -4.53}, "in_equilibrium_with": ["solid HfSe₃ from the Materials Project"], "adds_to_formation_energy_eV": 3.66}, "unpaired_electrons": {"+4": 0, "+3": 1, "+2": 0}}, "structure": {"cell": {"a": 3.752, "c": 6.207}, "sites": [["Hf", "1a", 0, 0, 0], ["Se", "2d", "1/3", "2/3", 0.2511]], "relaxed_in": "r²SCAN+rVV10", "starting_structure": "a calculated one from the Materials Project"}, "ground_state": {"method": "r²SCAN+rVV10", "program": "our DFT code", "energy_above_hull_meV_per_atom": 0, "magnetic_order": "none"}, "notes_on_the_results": {"notes": ["Aligned by the mean electrostatic potential, HSE06's valence-band top lies 0.17 eV below r²SCAN+rVV10's, and its conduction-band bottom 0.18 eV above r²SCAN+rVV10's, whose gap is 0.81 eV with the supercell's settings. These values leave out spin–orbit coupling, which narrows the ground state's gap by 0.18 eV. Unless it is said below, a deep level stays put while those edges move, so its depth changes by that edge's shift.", "With r²SCAN+rVV10, VASP also relaxed the states that are stable or nearly so in a larger supercell, of 108 atoms whose images lie 14.4 Å apart, and corrected them likewise. That changed their energies by +1.03 eV at +4, +0.60 eV at +3 and +0.30 eV at +2. The results include those changes, while the structures, the relaxation that follows a capture and any other state's energy are the first cell's. Counting from the valence-band top, the first cell alone gave (+4/+1) at 1.11 eV; (+1/0) shallow, about 0.013 eV from the conduction-band bottom by a hydrogen-like model. Not all of that is settled. A still larger cell might move the formation energy by up to as much again, either way.", "The level (+2/+1) isn't settled, and came out shallow: no supercell had that charge, and a hydrogen-like model with a calculated band mass of 0.5 free-electron masses binds it by roughly 0.051 eV. The level (+1/0) isn't settled, and came out shallow: no supercell had that charge, and a hydrogen-like model with a calculated band mass of 0.5 free-electron masses binds it by roughly 0.013 eV. At a charge of +3 and +2 the electron has a wide orbital made of the band's own states, so that electron's energy is counted from the conduction-band bottom, and moves with it from r²SCAN to HSE06.", "At a charge of +4, it has 6 Se at 2.65 Å. At a charge of +3, with one unpaired electron and 33% of the atoms' spin on one Hf, it has 6 Se at 2.66 Å. At a charge of +2, it has 6 Se at 2.67 Å and 2 Hf at 3.17 Å.", "From its element at 0 K, whatever else that would form, it costs 0.86 eV less.", "No figures are given for its capture of a hole at a charge of +3, since the larger supercell changed the energies of the two charges very unequally, but the atoms' relaxation between them was calculated only in the smaller one.", "Where Hf has a partly filled d or f shell, its levels are less sure, since r²SCAN misplaces such a shell. No run was made at a charge of +1 and 0, so a deeper state there isn't ruled out. No run was made at a negative charge, since the search stops where PBEsol shows no level of the defect's own for more electrons, so such a state isn't ruled out.", "This method gives each carrier all of its band edge's move from r²SCAN to HSE06, or none of it, though a carrier may really take a part. Carriers in a wide orbital are given all of it, which raises the calculated state by 0.2 eV at a charge of +3 and 0.4 eV at +2, and may be too much. So the energy at a charge of +2 turns on that, and isn't settled. That leaves the list of stable charges and the levels (+3/+2), (+2/+1) and (+1/0) unsettled.", "These numbers aren't settled, and are only for information. The charges that came out stable are +4, +3, +2, +1 and 0. With the Fermi level at the valence-band top, the formation energy came out at −1.39 eV at a charge of +2, −0.29 eV at +1 and 0.86 eV at 0. Counted from the valence-band top, the runs put the level (+3/+2) at 0.80 eV, the level (+2/+1) at 1.11 eV and the level (+1/0) at 1.14 eV.", "With the Fermi level less than 0.73 eV above the valence-band top its energy is below zero, so it would form until it had pushed the Fermi level back.", "The remaining notes are on the crystal's structure and ground state.", "At its size, the gap in r²SCAN+rVV10 is typically 20 to 40% too narrow, by our tests, and can be under half the real one."]}, "run_times": {"this_property": ["Our DFT code, r²SCAN single point, 2 runs (3 atoms): 5 s (144 k-points) and 8 s (600 k-points) on 4 vCPUs (AMD EPYC).", "Our DFT code, r²SCAN single point with band energies, 4 runs (3 atoms): from 5 s (320 k-points, bands at 15 k-points) to 7 s (320 k-points, bands at 207 k-points) on 4 vCPUs (AMD EPYC), summing to 23 s.", "Our DFT code, HSE06 single point with band energies (3 atoms, 243 k-points, bands at 4 k-points): 40 s on 16 vCPUs (AMD EPYC).", "Our DFT code, r²SCAN DFPT Γ-point phonons, permittivity and Born charges with their ground state (3 atoms, 243 k-points, 1,125-point k-mesh for the density and further k-points of its own for the field's response): 58 s on 4 vCPUs (AMD EPYC).", "pydefect, finite-size charge corrections, 17 runs: 2 to 4 s each on 4 vCPUs, summing to 45 s.", "Its runs, timed or not, include those on the perfect crystal, and any on an element, but not those behind its hull of competing phases."]}}